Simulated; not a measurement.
{"formula": "ZnGa3ON3", "space_group": "P1", "property": "relaxed structure and formation energy", "method": {"name": "r²SCAN", "program": "dft", "known_error": "On compounds other than oxides and halides in our tests, it missed measured formation enthalpies by 0.06 eV per atom and volumes by 1.6% on average. Its competing phases and elements may have used any of our builds. Put on one zero, their energies agreed within 0.13 meV per atom in nine of ten, but about one magnetic run in fifty ended in another state."}, "notes": ["A learned potential took the relaxation's first steps, and DFT finished it. No distortion of lower symmetry was looked for, except any that an order of spins or orbitals brings, so the crystal may be unstable against one.", "The hull is built from a list of measured and predicted phases of these elements, in the same method. Most of those were relaxed by a learned potential and then loosely by DFT, which in a few left the potential's cell as it was.", "A label such as Zn1 counts that element's sites, in the structure's order.", "The formation energy is relative to hcp Zn, α-Ga, O₂ molecules and N₂ molecules.", "The gap of an oxide of Zn, Cd, In or tetravalent Sn in r²SCAN is often half the real one."], "values": {"formation_energy_eV_per_atom": -0.872, "energy_above_hull_meV_per_atom": 32, "cohesive_energy_eV_per_atom": 4.27, "band_gap_eV": 1.68, "gap_is_direct": true, "least_direct_gap_eV": 1.68, "density_g_per_cm3": 6.0, "volume_Å3_per_atom": 11.5, "magnetic_order": "none", "dimensions_of_bonding": 3, "is_polar": true, "nearest_neighbours_Å": {"Ga–N": 1.91, "Ga–O": 1.93, "Zn–N": 1.96}, "neighbours": {"Zn1, Zn2 and Zn4": "2 N at 1.96 to 1.97 Å and 2 O at 2.02 to 2.11 Å [ZnN₂O₂ tetrahedron, angles 102 to 114°]", "Zn3": "3 N (1 at 1.97 and 2 at 1.98 Å) and 1 O at 2.10 Å [ZnN₃O tetrahedron]", "Ga1, Ga2, Ga4, Ga5, Ga6, Ga7, Ga8, Ga10 and Ga11": "3 N at 1.91 to 1.96 Å and 1 O at 1.93 to 2.00 Å [GaN₃O tetrahedron, angles 104 to 113°]", "Ga3, Ga9 and Ga12": "4 N at 1.92 to 1.97 Å [GaN₄ tetrahedron]", "O1": "3 Ga (2 at 1.99 and 1 at 2.00 Å) and 1 Zn at 2.11 Å", "O2, O3 and O4": "2 Ga at 1.93 to 1.95 Å and 2 Zn at 2.02 to 2.10 Å", "N1, N2, N3, N4, N6, N8, N9, N10 and N12": "3 Ga at 1.91 to 1.94 Å and 1 Zn at 1.96 to 1.98 Å", "N5, N7 and N11": "4 Ga at 1.94 to 1.97 Å"}, "shortest_distances_of_other_pairs_Å": {"Ga–Ga": 3.08, "Zn–Ga": 3.08, "Zn–Zn": 3.17}, "lowest_mixture_of_other_formulas": [{"formula": "GaN", "space_group": "P6_3mc", "share_of_atoms": 0.5, "formation_energy_eV_per_atom": -0.653, "structure_is_from": "the Materials Project"}, {"formula": "ZnGaON", "space_group": "P3m1", "share_of_atoms": 0.5, "formation_energy_eV_per_atom": -1.154, "structure_is_from": "our own calculations"}], "energy_above_that_mixture_meV_per_atom": 32}, "structure": {"cell": {"a": 6.395, "b": 6.395, "c": 10.393, "alpha": 90.03, "beta": 90.05, "gamma": 119.99}, "sites": [["Zn", "1a", 0, 0, 0], ["Zn", "1a", 0.1609, 0.8238, 0.2469], ["Zn", "1a", 0.4902, 0.496, 0.4992], ["Zn", "1a", 0.6615, 0.8387, 0.7503], ["Ga", "1a", 0.1494, 0.3239, 0.7559], ["Ga", "1a", 0.1569, 0.3376, 0.2557], ["Ga", "1a", 0.1579, 0.8303, 0.7543], ["Ga", "1a", 0.4832, 0.9973, 0.0055], ["Ga", "1a", 0.4829, 0.487, 0.0044], ["Ga", "1a", 0.5011, 0.0031, 0.5057], ["Ga", "1a", 0.6481, 0.828, 0.2561], ["Ga", "1a", 0.6577, 0.3231, 0.7541], ["Ga", "1a", 0.6584, 0.3285, 0.2543], ["Ga", "1a", 0.983, 0.4841, 0.5039], ["Ga", "1a", 0.985, 0.0023, 0.5061], ["Ga", "1a", 0.9913, 0.4963, 0.0042], ["O", "1a", 0.1554, 0.8286, 0.4501], ["O", "1a", 0.4846, 0.4846, 0.7016], ["O", "1a", 0.6442, 0.8216, 0.9498], ["O", "1a", 0.9831, 1.0011, 0.1995], ["N", "1a", 0.1498, 0.326, 0.4403], ["N", "1a", 0.1599, 0.338, 0.9402], ["N", "1a", 0.16, 0.8228, 0.9407], ["N", "1a", 0.4841, 0.9993, 0.69], ["N", "1a", 0.4898, 0.4957, 0.1915], ["N", "1a", 0.4992, 0.0016, 0.1899], ["N", "1a", 0.6564, 0.3294, 0.9406], ["N", "1a", 0.6594, 0.3262, 0.4404], ["N", "1a", 0.6602, 0.8367, 0.441], ["N", "1a", 0.9837, 0.4865, 0.19], ["N", "1a", 0.9896, 0.4962, 0.6905], ["N", "1a", 0.9998, 0.9996, 0.6908]], "relaxed_in": "r²SCAN", "before_relaxation": {"source": "a calculated one from the Open Quantum Materials Database", "space_group": "P1", "cell": {"a": 6.412, "b": 6.412, "c": 10.42, "alpha": 90.03, "beta": 90.06, "gamma": 119.99}, "sites": [["Zn", "1a", 0, 0, 0], ["Zn", "1a", 0.1608, 0.8223, 0.2476], ["Zn", "1a", 0.4892, 0.4943, 0.4992], ["Zn", "1a", 0.6606, 0.838, 0.7503], ["Ga", "1a", 0.1481, 0.3229, 0.7561], ["Ga", "1a", 0.1568, 0.337, 0.2558], ["Ga", "1a", 0.1572, 0.8296, 0.7548], ["Ga", "1a", 0.4824, 0.9971, 0.0058], ["Ga", "1a", 0.4826, 0.4859, 0.0045], ["Ga", "1a", 0.501, 0.002, 0.5061], ["Ga", "1a", 0.6472, 0.8265, 0.2562], ["Ga", "1a", 0.6574, 0.3221, 0.7543], ["Ga", "1a", 0.6583, 0.3272, 0.2546], ["Ga", "1a", 0.9822, 0.4824, 0.5042], ["Ga", "1a", 0.9841, 0.0011, 0.5065], ["Ga", "1a", 0.9913, 0.4961, 0.0047], ["O", "1a", 0.1549, 0.8273, 0.4503], ["O", "1a", 0.4838, 0.4834, 0.7011], ["O", "1a", 0.6437, 0.8211, 0.9498], ["O", "1a", 0.9829, 0.9999, 0.1996], ["N", "1a", 0.149, 0.3245, 0.4404], ["N", "1a", 0.1598, 0.3381, 0.9403], ["N", "1a", 0.1595, 0.822, 0.9409], ["N", "1a", 0.4829, 0.9985, 0.6902], ["N", "1a", 0.4897, 0.4942, 0.1915], ["N", "1a", 0.499, 0.0007, 0.1901], ["N", "1a", 0.6568, 0.3291, 0.9407], ["N", "1a", 0.659, 0.3249, 0.4405], ["N", "1a", 0.6594, 0.835, 0.4411], ["N", "1a", 0.9832, 0.4852, 0.1903], ["N", "1a", 0.9891, 0.4958, 0.6906], ["N", "1a", 0.9992, 0.9986, 0.691]]}}, "notes_on_the_results": {"notes": ["Through their 2 O and 2 N, Zn1 and Zn4 each share corners with 2 Zn (Zn–O–Zn 101 to 103°) and 10 Ga. Through its 2 O and 2 N, Zn2 shares corners with 1 Zn (Zn–O–Zn 101°) and 11 Ga. Through its 1 O and 3 N, Zn3 shares corners with 1 Zn (Zn–O–Zn 103°) and 11 Ga. Through its 0 to 1 O and 3 to 4 N, each Ga shares corners with 3 to 4 Zn and 8 to 9 Ga (Ga–N/O–Ga 106 to 114°).", "Another structure of this formula, one from the Materials Project in space group P1 too but with its atoms arranged differently, lies 50 meV per atom above the crystal.", "No moments survive from a start with parallel spins.", "The band gap is direct, at Γ."]}, "run_times": {"relaxation_and_ground_state": ["The learned potential PET-MAD, first guess at the structure, which DFT may not use (32 atoms): 14 s on 4 vCPUs (Intel Xeon).", "r²SCAN single point (32 atoms, 32 k-points, spin-polarised): 45 s on 4 vCPUs (AMD EPYC 9R45).", "r²SCAN single point (32 atoms, 108 k-points): 36 s on 16 vCPUs (Intel Xeon).", "r²SCAN relaxation (32 atoms, 32 k-points, 4 steps): 20 s on 16 vCPUs (Intel Xeon).", "r²SCAN single point with band energies (32 atoms, 32 k-points, bands at 133 k-points): 5 s on one H100 GPU.", "r²SCAN single point with band energies, 2 runs (32 atoms, 32 k-points): 21 s (bands at 7 k-points) and 56 s (bands at 15 k-points) on 4 vCPUs.", "Together these used 24 vCPU-minutes and 5 s of an H100."]}}